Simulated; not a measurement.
{"formula": "K2HgTeSe", "space_group": "P2_1/m", "property": "Bader charges", "method": {"name": "r²SCAN+rVV10, with Bader's analysis of the density", "program": "our DFT code", "known_error": "In our tests on over 100 crystals, our DFT code's and VASP's mean charges of an element differed by 0.01 e in the median, and by about 0.3 e at most, in perchlorates, where our DFT code's match a calculation with all the electrons."}, "notes": ["A Bader charge is not an oxidation state: in a salt it's usually smaller, and in an alloy it also counts how the atoms share the space.", "Our own script averages the atoms' charges, and gives any maximum of the density on a bond between two like atoms of a non-metal or metalloid to those atoms.", "The values leave out spin–orbit coupling.", "The remaining notes are on the crystal's structure and ground state.", "Without spin–orbit coupling, a narrow gap in r²SCAN+rVV10 of a compound of Sb, Te, Hg or Tl can be too wide as well as too narrow."], "caution": "The crystal's structure or ground state is in some doubt; see the notes after the results.", "structure": {"cell": {"a": 7.61, "b": 4.69, "c": 9.847, "beta": 98.06}, "sites": [["K", "2e", 0.1518, 0.25, 0.3553], ["K", "2e", 0.2329, 0.25, 0.9232], ["Hg", "2e", 0.5169, 0.25, 0.6807], ["Te", "2e", 0.6938, 0.25, 0.3788], ["Se", "2e", 0.7943, 0.25, 0.8588]], "relaxed_in": "r²SCAN+rVV10", "starting_structure": "a calculated one from the Alexandria database"}, "values": {"mean_charges_e": {"K": 0.8, "Hg": 0.14, "Te": -0.71, "Se": -1.04}, "mean_basin_volumes_Å3": {"K": 23.1, "Hg": 28.4, "Te": 51.0, "Se": 46.6}}, "ground_state": {"method": "r²SCAN+rVV10", "program": "our DFT code", "energy_above_hull_meV_per_atom": 21, "magnetic_order": "none"}, "notes_on_the_results": {"notes": ["The remaining notes are on the crystal's structure and ground state.", "The crystal's relaxation moved far from the starting structure."]}, "run_times": {"this_property": ["Our DFT code, r²SCAN+rVV10 single point with Bader charges (10 atoms, 120 k-points): 12 s on 16 vCPUs (Intel Xeon)."]}}